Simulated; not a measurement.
{"formula": "Sr3Ga2", "space_group": "P4/mbm", "property": "orbital make-up of the electronic states", "method": {"name": "r²SCAN, with Löwdin's projections of the states", "program": "our DFT code", "known_error": "In our tests on 61 crystals, our DFT code and VASP agreed within 0.05 eV on a centre and 1 point on a share nine times in ten, but another choice of orbitals often changes a share by 10 to 60% of itself, and typically moves a centre by 0.1 eV, or by 0.3 for an early metal's d and 0.7 for a metal's p."}, "notes": ["Our DFT code projects the states on free atoms' orbitals, made orthogonal by Löwdin's method, and our own script averages over energy, so counts and shares are approximate."], "caution": "Some of these results are doubtful; see the notes after them.", "values": {"filled_shells": null, "shares_at_the_fermi_level_percent": null}, "structure": {"cell": {"a": 8.369, "c": 4.944}, "sites": [["Sr", "2a", 0, 0, 0], ["Sr", "4h", 0.171, 0.671, 0.5], ["Ga", "4g", 0.3952, 0.8952, 0]], "relaxed_in": "r²SCAN", "starting_structure": "a calculated one from the Alexandria database"}, "ground_state": {"method": "r²SCAN", "program": "our DFT code", "energy_above_hull_meV_per_atom": 57, "magnetic_order": "ferromagnetic", "kind_of_order_is_decided_in_this_method": false}, "notes_on_the_results": {"notes": ["A run for this analysis departs from the ground state's: a moment differs by 0.40 μB. So one of the two isn't converged, or they are in different states. For that reason its figures, which follow, don't count as the crystal's values. Filled states per atom, of the shells that this analysis covers, with their centre, and in brackets their mean energies around the 10% and the 90% mark: Ga 4s, 1.5 electrons at −5.65 eV (−7.06 to −2.96); Ga 4p, 3.0 electrons at −1.09 eV (−3.64 to −0.18). Energies are from the Fermi level, and states are counted down to −17 eV. A shell may have gaps between its marks, and a little weight in a distant band can pull either one far out.", "A run for this analysis departs from the ground state's: a moment differs by 0.40 μB. So one of the two isn't converged, or they are in different states. For that reason its figures, which follow, don't count as the crystal's values. States at the Fermi level, per eV and per atom of each element: Sr 4d 0.546, Ga 4s 0.019 and Ga 4p 0.990. So the states there are 42% Sr 4d, 1% Ga 4s, 51% Ga 4p and 6% in other orbitals. The d shell of Sr is wide enough to take in part of its neighbours' states, so its share can be too high. All the states, of both spins, per eV and atom: 0.782 at the Fermi level. Below it they average 1.114 over 0.3 eV and 0.806 over 1.5 eV, and above it 0.632 and 0.628. Within 1.5 eV of the Fermi level, and averaged over about 0.1 eV, that density is highest (1.39) at −0.30 eV, and stays above half of that from −0.68 to +0.03 eV. It is lowest (0.23) at +1.20 eV.", "The remaining notes are on the crystal's structure and ground state.", "Another structure of this formula, one built by analogy with a form of Eu₃Ga₂, in space group C2/c, lies 30 meV per atom below the crystal.", "The magnetic order is undecided, since no order with opposed spins was tried. DFT often gives a metal weak moments that the real one lacks, so this one's may not be real."]}, "run_times": {"this_property": ["Our DFT code, r²SCAN single point with density of states, 8 runs (10 atoms, 832-point k-mesh for the density of states, spin-polarised): from 66 s (175 k-points) to 2.5 min (539 k-points) on 16 vCPUs (Intel Xeon), summing to 14 min.", "Of these, the runs added for the analysis of the shells (methods run: r²SCAN) used 1.8 vCPU-hours.", "Of these, the runs added for the analysis of the Fermi level (methods run: r²SCAN) used 2.0 vCPU-hours.", "A calculation may also rest on runs that weren't added for it."]}}